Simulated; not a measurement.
{"formula": "Ba3AlGe2", "space_group": "Pnma", "property": "barrier to an atom's migration", "of": {"atom": "Ba", "mechanism": "vacancy", "path": "the easiest that leads in all three directions"}, "method": {"name": "r²SCAN in a supercell, on paths from nudged elastic bands in the learned potential PET-OMat", "program": "The DFT code, with UPET 0.3.1 and ASE 3.30 for the paths", "known_error": "For vacancies in eight pure metals in our tests, plain r²SCAN missed measured barriers by 0.12 eV on average."}, "notes": ["The barrier is the least energy, above the lowest form of one isolated vacancy, at which the hops that were found join into one network in three directions. The energy to make the vacancy, its binding to other defects, and zero-point motion are left out.", "The supercell has 72 atoms and repeats every 13.3 Å, with the crystal's lattice held. The vacancy is neutral, since the crystal is a metal.", "The potential's own figures come from structures that the learned potential PET-OMat relaxed and DFT didn't. The potential was trained on PBE.", "Only hops between Ba's own sites were tried, though in an alloy a path through another element's may be lower.", "PET-OMat takes no spins as input, and learned mostly from parallel ones.", "An element's sites are numbered in the order in which the structure lists them.", "The search follows a limited number of forms and hops, and can miss a lower path.", "Fixed settings of the search for hops, unless a run says otherwise: BFGS relaxes the defect's forms to 0.015 eV/Å or for 150 steps, whichever comes first. Each hop is first relaxed halfway along, in up to 5 of the roomiest ways past the atoms in between. Only hops that may bear on a barrier, and a few more, get a band, by one of those ways. Another way gets one only if its middle lies below that band's top, so a lower way can be missed. A band starts with 5 to 9 images between its ends, and has springs of 1 eV/Å² and the improved tangent. FIRE moves it to 0.3 eV/Å or for 25 steps, and then, with its top image climbing and looser limits for the others, to 0.04 eV/Å or for 80 steps. A band that passes a resting place is split there. A top image that hasn't settled is then moved on its own, by BFGS. A hop is given up if its ends relax to other places, if over 0.12 eV/Å is left on its top image, or if an atom jumps over 2.2 Å between images. In a larger cell BFGS relaxes each form and saddle to 0.01 eV/Å or for 110 steps, with a saddle kept from moving along its unstable mode, or along its band if none is found. It counts as lost there if its fastest atom's distance to one of its 4 nearest neighbours changes by over 0.3 Å. Any band still running 120 minutes into the search is stopped, and so is any relaxation at 180 minutes.", "Fixed settings of the denser bands in PET-OMat: up to 12 hops that still have no saddle, and may decide the easiest path or the barrier that was asked for, get such bands from two starts, and keep the lower. Those have 7 to 35 images between their ends, whatever number the run has set, and springs of 5 eV/Å². FIRE moves them whole for up to 250 steps, and only then do their top images climb, by BFGS. They are given up 220 minutes into the search, and in this potential the search's other two limits on time are 180 minutes longer than usual.", "Fixed settings of DFT's correction of a hop: it takes up to 10 quasi-Newton steps, which start from the potential's force constants and move no atom over 0.2 Å. They end once the next is predicted to change the energy by under 0.02 eV, or 0.06 after the last that is allowed, and that change is added. A saddle whose first forces reach 0.15 eV/Å (rms) is also tested by a step off it, if any step is left."], "caution": "Some of these results are doubtful; see the notes after them.", "structure": {"cell": {"a": 13.257, "b": 4.575, "c": 13.742}, "sites": [["Ba", "4c", 0.0792, 0.25, 0.1143], ["Ba", "4c", 0.181, 0.25, 0.8043], ["Ba", "4c", 0.3777, 0.25, 0.0597], ["Al", "4c", 0.1433, 0.25, 0.3624], ["Ge", "4c", 0.2976, 0.25, 0.4773], ["Ge", "4c", 0.4484, 0.25, 0.8194]], "relaxed_in": "r²SCAN", "starting_structure": "a guess, made by putting other elements into a known structure and scaling its cell"}, "values": {"barrier_in_all_three_directions_eV": 0.77, "hops_calculated_in_DFT": [{"between": "Ba1 and Ba3", "length_Å": 4.03, "direction": "in the ac plane", "saddle_above_the_lowest_form_eV": 0.35}, {"between": "Ba2 and Ba3", "length_Å": 4.14, "saddle_above_the_lowest_form_eV": 0.62}, {"between": "Ba2 and Ba1", "length_Å": 4.29, "saddle_above_the_lowest_form_eV": 0.7}, {"between": "Ba3 and Ba3", "length_Å": 4.29, "saddle_above_the_lowest_form_eV": 0.77}, {"between": "Ba2 and Ba1", "length_Å": 4.47, "direction": "in the ac plane", "saddle_above_the_lowest_form_eV": 0.99}, {"between": "Ba1 and Ba1", "length_Å": 4.42, "saddle_above_the_lowest_form_eV": 1.05}], "energy_above_the_lowest_form_eV": {"Ba2": 0.0, "Ba1": 0.13, "Ba3": 0.2}, "neighbours_of_the_moving_atom": {"at_the_limiting_saddle": "2 Al at 3.30 Å and 2 Ge at 3.30 Å", "nearest_other_atom_there": "Ba at 3.94 Å", "nearest_Al_there_had_they_not_moved": "2.90 to 2.93 Å", "nearest_Al_when_it_is_on_its_lattice_site": "3 at 3.56 to 3.68 Å"}, "by_the_learned_potential_alone": {"barrier_in_all_three_directions_without_size_correction_eV": 0.92, "energies_along_the_limiting_hop_without_size_correction_eV": [0.27, 0.38, 0.63, 0.85, 0.92, 0.84, 0.62, 0.37, 0.27], "limiting_hop_bows_by_Å": 0.0}}, "ground_state": {"method": "r²SCAN", "program": "dft", "energy_above_hull_meV_per_atom": 47, "magnetic_order": "ferromagnetic", "kind_of_order_is_decided_in_this_method": false}, "notes_on_the_results": {"notes": ["As the potential relaxes it in this supercell, without DFT, the vacancy is lowest at Ba2. It is 0.18 eV higher at Ba1 and 0.26 eV higher at Ba3.", "The barrier isn't corrected for the strain between the defect and its periodic copies, which is often worth 0.1 eV. The potential's correction, from a cell of 288 atoms (23.5 Å), wasn't applied, since the potential misses r²SCAN's energy for a form or saddle here by over 0.2 eV. The potential's own barrier is about the same in both cells, at 0.92 and 0.96 eV.", "The supercell's net moment is 1.1 μB with the vacancy at rest, and 0.7 at the saddle. Each was started from one pattern of spins, and other states of the spins or orbitals, which weren't searched, could shift the barrier.", "On the potential's vacancy and saddle, r²SCAN found forces of 0.07 eV/Å (rms). Relaxing them in r²SCAN moved atoms by up to 0.10 Å. That took 1 step for the vacancy and 1 step for the saddle.", "Of 13 candidate hops, the potential has a finished band for 9. With no correction for the cell's size, it has the limiting hop's top at 0.92 eV. The lowest hops that this calculation left to the potential are one from Ba1 to Ba1, of 4.58 Å along b, with its top at 1.09 eV; one from Ba2 to Ba1, of 4.71 Å, at 1.11 eV; one from Ba2 to Ba2, of 4.58 Å along b, at 1.42 eV. Those with no finished band include one from Ba3 to Ba3, of 4.58 Å along b, whose roughly relaxed middle lies at 1.55 eV.", "The easiest path, which crosses the crystal along b, takes 0.61 eV with a size correction, by a calculation that rests partly on structures which only the potential relaxed.", "In the supercell the potential has 0.62 eV for the saddle that limits its own easiest path, and on the same structures, with no atom moved, a second potential, MACE-MPA-0, has 0.57 eV.", "The remaining notes are on the crystal's structure and ground state.", "The magnetic order is undecided, since a rougher run with opposed spins, which are slight within the atomic spheres, ended near or below parallel spins and wasn't followed up. DFT often gives a metal weak moments that the real one lacks, so this one's may not be real."]}, "run_times": {"this_property": ["The learned potential PET-OMat, relaxations and nudged elastic bands for a vacancy's hops, then single points of the smaller cell in MACE-MPA-0 (71 atoms, at least 9 paths, minima and saddles relaxed again with 287 atoms): 2.3 min on 16 vCPUs (Intel Xeon).", "The learned potential PET-OMat, finite-difference Hessian to precondition DFT's steps, 9 runs (71 atoms): 30 to 56 s each on 4 vCPUs, summing to 6.7 min.", "r²SCAN single point, 18 runs (71 atoms, 36 k-points, spin-polarised): 7.4 to 76 min each on 16 vCPUs, summing to 8.5 h.", "Together these used 136 vCPU-hours."]}}